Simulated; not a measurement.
{"formula": "Cu7GaAl4", "space_group": "P-1", "property": "Bader charges", "method": {"name": "r²SCAN, with Bader's analysis of the density", "program": "our DFT code", "known_error": "In our tests on over 100 crystals, our DFT code's and VASP's mean charges of an element differed by 0.01 e in the median, and by about 0.3 e at most, in perchlorates, where our DFT code's match a calculation with all the electrons."}, "notes": ["Sites are numbered by element in the order of the structure's list, and are given only where an element's atoms differ by 0.05 e or more.", "A Bader charge is not an oxidation state: in a salt it's usually smaller, and in an alloy it also counts how the atoms share the space.", "Our own script averages the atoms' charges, and gives any maximum of the density on a bond between two like atoms of a non-metal or metalloid to those atoms.", "Electrons between the atoms, as in an electride, count as an atom's unless the density has a maximum there."], "structure": {"cell": {"a": 4.627, "b": 5.2, "c": 6.509, "alpha": 91.26, "beta": 103, "gamma": 90.39}, "sites": [["Cu", "1a", 0, 0, 0], ["Cu", "2i", 0.2132, 0.504, 0.6654], ["Cu", "2i", 0.2762, 0.768, 0.3371], ["Cu", "2i", 0.4957, 0.7488, 1.0004], ["Ga", "1c", 0, 0.5, 0], ["Al", "2i", 0.2229, 0.0082, 0.6808], ["Al", "2i", 0.2971, 0.2741, 0.3371]], "relaxed_in": "r²SCAN", "starting_structure": "a calculated one from the Alexandria database"}, "values": {"mean_charges_e": {"Cu": -0.72, "Ga": -0.13, "Al": 1.29}, "charges_of_unlike_sites_e": {"Cu1": -0.52, "Cu2": -0.78, "Cu3": -1.01, "Cu4": -0.47, "Al1": 1.26, "Al2": 1.33}, "mean_basin_volumes_Å3": {"Cu": 14.7, "Ga": 14.6, "Al": 8.7}}, "ground_state": {"method": "r²SCAN", "program": "our DFT code", "energy_above_hull_meV_per_atom": 38, "magnetic_order": "none"}, "run_times": {"this_property": ["Our DFT code, r²SCAN single point with Bader charges (12 atoms, 576 k-points): 41 s on 16 vCPUs (AMD EPYC)."]}}